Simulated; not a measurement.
{"formula": "Y3WB7", "space_group": "Cmcm", "property": "core-level shift in X-ray photoemission", "of": {"line": "W 4f", "reference": "tungsten, in space group 229"}, "method": {"name": "r²SCAN without spin–orbit coupling, with a core electron lifted to the Fermi level on one atom in a supercell of 66 atoms, and the valence electrons relaxed (ΔSCF). Our own script subtracts the reference crystal's result", "program": "VASP 6.6.1", "known_error": "In our tests on 43 lines of metals it missed the measured shifts by 0.3 eV on average, and Pd's and Pt's in intermetallics were about 0.6 too high."}, "notes": ["A positive shift is a higher binding energy than the reference's. The initial-state part is from the level's depth in the ground state, and the screening part is positive where the hole is screened less well than in the reference. Satellites, vibrations and surfaces are left out.", "The level's depth is from the crystal's own cell, and the screening part from two runs of the supercell with the same settings, with the hole and without. There the hole's atom is a species of its own, and the others may have softer PAW files.", "The reference was calculated at its measured structure."], "structure": {"cell": {"a": 3.468, "b": 15.999, "c": 9.483}, "sites": [["Y", "4c", 0, 0.2436, 0.25], ["Y", "8f", 0, 0.1066, 0.5602], ["W", "4c", 0, 0.0536, 0.25], ["B", "4c", 0, 0.4563, 0.25], ["B", "8f", 0, 0.2724, 0.5337], ["B", "8f", 0, 0.3655, 0.6473], ["B", "8f", 0, 0.4802, 0.5924]], "relaxed_in": "r²SCAN", "starting_structure": "a measured one from the Crystallography Open Database"}, "values": {"binding_energy_from_the_fermi_level_eV": 31.12, "binding_energy_shift_eV": -0.28, "initial_state_part_eV": -0.13, "screening_part_eV": -0.15, "counted_from": "the Fermi level", "reference_counted_from": "the Fermi level"}, "ground_state": {"method": "r²SCAN", "program": "our DFT code", "energy_above_hull_meV_per_atom": 0, "magnetic_order": "none"}, "run_times": {"this_property": ["VASP, r²SCAN ground state with its core levels, 2 runs: 26 s (1 atom, 24×24×24 k-mesh) and 7.2 min (22 atoms, 432 k-points) on 16 vCPUs (AMD EPYC).", "VASP, r²SCAN ΔSCF core-level binding energy from a ground state and a core-hole run, 2 runs: 5.2 min (27 atoms, 4×4×4 k-mesh) and 13 min (66 atoms, 36 k-points) on 16 vCPUs.", "Together these used 7.0 vCPU-hours.", "Its runs, timed or not, include those on its reference."]}}